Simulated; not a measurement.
{"formula": "PdSbO4", "space_group": "I4_1md", "property": "magnetic moments under pressure", "method": {"name": "r²SCAN, from cells of slightly less and more volume with the shape and atoms relaxed, at 0 K", "program": "dft", "known_error": "In our tests of r²SCAN on three strongly magnetic metals, the net moment's fall with pressure was within 12% of the measured one in two of them, but three times too small in YFe₂, and in 29 crystals whose d ln m/d ln V was 1 or more, another meta-GGA found no magnetic order in half, and typically differed by a factor of two in the rest."}, "notes": ["The values leave out spin–orbit coupling.", "The remaining notes are on the crystal's structure and ground state.", "Without a U, r²SCAN can turn an insulating oxide or halide with moments into a metal.", "r²SCAN can give a metal moments that are too large, or that the real one lacks, and can choose the wrong order."], "values": {"log_moment_slope_with_log_volume": 0.05, "hydrostatic_bulk_modulus_GPa": 192}, "structure": {"cell": {"a": 6.613, "c": 6.346}, "sites": [["Pd", "4a", 0, 0, 0], ["Sb", "4a", 0, 0, 0.4894], ["O", "8b", 0, 0.1931, 0.2518], ["O", "8b", 0, 0.1935, 0.7305]], "relaxed_in": "r²SCAN", "starting_structure": "a calculated one from the Open Quantum Materials Database"}, "ground_state": {"method": "r²SCAN", "program": "dft", "energy_above_hull_meV_per_atom": 0, "magnetic_order": "ferromagnetic"}, "notes_on_the_results": {"notes": ["With 2% less and more volume (steps of 0.02 in ln V), and the shape and atoms relaxed, in the same magnetic order, the pressure changes by +4.05 and −3.61 GPa, which is a bulk modulus of 192 GPa. Each 1% of volume changes a by 0.45% and c by 0.11%.", "The integral of the spin density's size, which is 0.17 μB per atom, changes by −0.10% when squeezed and by +0.12% when stretched, so d ln m/d ln V is 0.05. The net moment doesn't change."]}, "run_times": {"this_property": ["r²SCAN relaxation in a fixed cell, 5 runs (12 atoms, 9×9×9 k-mesh, spin-polarised): from 24 s (2 steps) to 34 s (4 steps) on 16 vCPUs (AMD EPYC), summing to 2.4 min."]}}